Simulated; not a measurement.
{"formula": "BiFeSbO6", "space_group": "P-3", "property": "Bader charges", "method": {"name": "r²SCAN+U (U = 2.5 eV on Fe), with Bader's analysis of the density", "program": "our DFT code", "known_error": "In our tests on over 100 crystals, our DFT code's and VASP's mean charges of an element differed by 0.01 e in the median, and by about 0.3 e at most, in perchlorates, where our DFT code's match a calculation with all the electrons."}, "notes": ["Sites are numbered by element in the order of the structure's list, and are given only where an element's atoms differ by 0.05 e or more.", "A Bader charge is not an oxidation state: in a salt it's usually smaller, and in an alloy it also counts how the atoms share the space.", "Our own script averages the atoms' charges, and gives any maximum of the density on a bond between two like atoms of a non-metal or metalloid to those atoms.", "The values leave out spin–orbit coupling.", "The remaining notes are on the crystal's structure and ground state.", "In our tests on oxides, the gap in r²SCAN with a U missed measured ones by 0.5 eV on average, and was about as often too wide as too narrow.", "r²SCAN+U can choose the wrong magnetic order, or give one to a crystal that really has none."], "values": {"mean_charges_e": {"Bi": 2.35, "Fe": 1.94, "Sb": 3.06, "O": -1.22}, "charges_of_unlike_sites_e": {"Bi1": 2.57, "Bi2": 2.13}, "mean_basin_volumes_Å3": {"Bi": 15.6, "Fe": 7.5, "Sb": 9.0, "O": 13.4}}, "structure": {"cell": {"a": 5.235, "c": 9.468}, "sites": [["Bi", "1a", 0, 0, 0], ["Bi", "1b", 0, 0, 0.5], ["Fe", "2d", "1/3", "2/3", 0.2473], ["Sb", "2d", "1/3", "2/3", 0.7577], ["O", "6g", 0.0029, 0.3696, 0.6465], ["O", "6g", 0.0058, 0.6591, 0.8735]], "relaxed_in": "r²SCAN+U (U = 2.5 eV on Fe)", "starting_structure": "a calculated one from the Alexandria database"}, "ground_state": {"method": "r²SCAN+U", "program": "our DFT code", "energy_above_hull_meV_per_atom": 55, "magnetic_order": "antiferromagnetic"}, "notes_on_the_results": {"notes": ["The remaining notes are on the crystal's structure and ground state.", "The crystal's relaxation began in space group P-31c with 18 atoms in the primitive cell, and didn't keep that symmetry.", "Against the structure on which the magnetic orders were first compared, the lowest one's relaxation shifts atoms by up to 0.13 Å."]}, "run_times": {"this_property": ["Our DFT code, r²SCAN+U single point with Bader charges (36 atoms, 300 k-points, spin-polarised): 2.7 min on 16 vCPUs (AMD EPYC)."]}}